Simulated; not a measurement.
{"formula": "Cu2CdGeSe2S2", "space_group": "C2", "property": "point defect", "of": {"defect": "Se vacancy"}, "method": {"name": "HSE06 supercell at one k-point, with the atoms held where r²SCAN left them after a search in PBEsol, and corrected for its size", "program": "VASP 6.6.1, with our DFT code for the band gap and the permittivities, and pydefect 0.10.1 for the correction", "known_error": "Seven anion vacancies' levels were 0.5 eV from measured ones on average."}, "notes": ["VASP then ran HSE06 on one of the defect's structures and on the perfect cell, with the atoms held. Those are the states that were stable in r²SCAN or might become so, and the hybrid hasn't tested any other charge. The valence-band top is the perfect cell's highest level, moved by r²SCAN's step from its k-point to the true top, and the gap of 1.2 eV is HSE06's by our DFT code.", "The remaining notes are on the crystal's structure and ground state.", "r²SCAN puts Cu's and Ag's filled d levels too high, so such a compound's gap is typically 0.6 to 1.1 eV too narrow, and can close."], "caution": "Some of these results are doubtful; see the notes after them.", "values": {"host_band_gap_eV": 1.2, "stable_charges": [0], "further_charges_may_be_stable": true, "transition_levels": []}, "structure": {"cell": {"a": 12.092, "b": 5.626, "c": 5.64, "beta": 117.02}, "sites": [["Cu", "4c", 0.2505, 0, 0.2798], ["Cd", "2a", 0, 0.4955, 0], ["Ge", "2b", 0, 0.015, 0.5], ["Se", "4c", 0.1381, 0.7775, 0.8663], ["S", "4c", 0.1313, 0.2344, 0.4021]], "relaxed_in": "r²SCAN", "starting_structure": "a calculated one from the Open Quantum Materials Database"}, "ground_state": {"method": "r²SCAN", "program": "our DFT code", "energy_above_hull_meV_per_atom": 12, "magnetic_order": "none"}, "notes_on_the_results": {"notes": ["Charges from +2 to 0 were calculated, in a supercell of 48 atoms whose images lie 10.4 Å apart. There, at one mean-value k-point, away from Γ, VASP relaxed six defect structures with PBEsol, and then, with r²SCAN, the best at each charge that the defect held. A relaxation stops, often at its first step in the second functional, once it is predicted to gain under 4 meV more in the first or 8 meV in the second, and that gain is counted. One that runs out of steps may have up to 50 meV left. The size correction (after Kumagai and Oba) uses a static permittivity of 11.2 to 11.5 by axis, from our DFT code's perturbation theory with r²SCAN. That functional gives this crystal a direct gap of only 0.44 eV, so the permittivity is a rough one, from a coarse k-mesh that avoids the points of high symmetry.", "The defect is neutral at every Fermi level, with no level found in the gap. No positive state was found to be stable in the gap. No negative state was found to be stable in the gap.", "Counting from the valence-band top, the study from r²SCAN's energies, in the same gap, has no level in the gap.", "At a charge of 0, its nearest Ge (at first 2.39 Å away) moves about 0.4 Å inwards, its 2 nearest Cu (at first 2.44 Å away) move about 0.5 Å outwards, and its nearest Cd (at first 2.65 Å away) moves about 0.55 Å inwards.", "No run was made at a negative charge, since the search stops where PBEsol shows no level of the defect's own for more electrons, so such a state isn't ruled out."]}, "run_times": {"this_property": ["Our DFT code, r²SCAN single point (8 atoms, 60 k-points): 11 s on 4 vCPUs (Intel Xeon 6975P-C).", "Our DFT code, HSE06 single point with band energies (8 atoms, 5×5×5 k-mesh, bands at 2 k-points): 2.0 min on 16 vCPUs (AMD EPYC).", "Our DFT code, r²SCAN single point with band energies (8 atoms, 5×5×5 k-mesh, bands at 4 k-points): 14 s on 4 vCPUs (AMD EPYC).", "Our DFT code, r²SCAN DFPT permittivity and Born charges with their ground state (8 atoms, 48 k-points): 1.8 min on 16 vCPUs (AMD EPYC).", "Our DFT code, r²SCAN DFPT Γ-point phonons with their ground state (8 atoms, 48 k-points): 12 min on 16 vCPUs (AMD EPYC).", "pydefect, finite-size charge corrections, 3 runs: 2 to 3 s each on 4 vCPUs, summing to 8 s.", "Its runs, timed or not, include those on the perfect crystal, and the semilocal search for the defect's structures."]}}